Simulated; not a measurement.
{"formula": "Al2CS", "space_group": "P-4m2", "property": "Raman spectrum", "method": {"name": "harmonic modes at Γ, from force constants, Born charges and Raman tensors by perturbation theory in r²SCAN, with Placzek's formula for a powder's areas at 532 nm and 300 K, off resonance", "program": "The DFT code, with our own scripts for the modes, their symmetries and their areas", "known_error": "In our tests on 40 insulators, half of 110 measured Raman lines were met within 1.4%, and nine in ten within 7%; the line of largest area was the one that is measured strongest in 8 of 10 crystals (whose spectra we took from memory), and no efficiency was set against a measured one."}, "notes": ["Strongest means of largest area. Widths aren't calculated, and a narrow line may stand taller.", "Only a few kinds of bond are examined in naming a mode's motion, so it may also stretch others.", "Stability away from Γ wasn't calculated."], "caution": "Some of these results are doubtful; see the notes after them.", "structure": {"cell": {"a": 3.443, "c": 5.131}, "sites": [["Al", "2g", 0, 0.5, 0.1885], ["C", "1a", 0, 0, 0], ["S", "1c", 0.5, 0.5, 0.5]], "relaxed_in": "r²SCAN", "starting_structure": "a calculated one from the Open Quantum Materials Database"}, "values": {"lines_allowed_by_symmetry": 6, "strongest_line_cm-1": 237, "strongest_line_percent_of_area": 52, "strongest_line_efficiency_1e-9_per_cm_per_sr": 110, "total_efficiency_1e-9_per_cm_per_sr": 200, "lines": [{"frequency_cm-1": 237, "symmetry": "E", "area_percent_of_strongest": 100, "kinetic_energy_and_motion": "Al 60%, S 27%"}, {"frequency_cm-1": 356, "symmetry": "E", "area_percent_of_strongest": 3, "kinetic_energy_and_motion": "Al 60%, S 40%"}, {"frequency_cm-1": 396, "symmetry": "B2", "area_percent_of_strongest": "<1", "kinetic_energy_and_motion": "S 66%, Al 32%"}, {"frequency_cm-1": 473, "symmetry": "A1", "area_percent_of_strongest": 9, "kinetic_energy_and_motion": "Al 100%"}, {"frequency_cm-1": 613, "symmetry": "B2", "area_percent_of_strongest": 17, "kinetic_energy_and_motion": "C 86%; stretches Al–C"}, {"frequency_cm-1": 715, "symmetry": "E", "area_percent_of_strongest": 63, "kinetic_energy_and_motion": "C 75%, Al 25%; stretches Al–C"}], "optical_modes_by_where_symmetry_allows_them": {"Raman": "A1", "Raman and infrared": "2B2 + 3E"}, "mean_electronic_permittivity": 6.27}, "ground_state": {"method": "r²SCAN", "program": "dft", "energy_above_hull_meV_per_atom": 48, "magnetic_order": "none"}, "notes_on_the_results": {"notes": ["With a least direct gap of only 1.76 eV in r²SCAN, the Raman strengths are rough, and in our test a gap of 1.2 eV gave ZnO the wrong strongest line. They grow fast as a gap narrows, so any error in the gap shows in them, and a laser of 2.33 eV that is near the real gap, or above it, gives other strengths, by resonance.", "Polar modes are given at their transverse frequencies, with only the Raman area that is scattered within about 15 cm⁻¹ of those. Their longitudinal and oblique waves scatter at other frequencies, up to 809 cm⁻¹, and are left out of the lines, the total and the shares.", "The remaining notes are on the crystal's structure and ground state.", "The crystal lies 48 meV per atom above another structure of this formula, one from OQMD in space group I-42d.", "At its size, the gap in r²SCAN is typically 20 to 40% too narrow, by our tests, and can be under half the real one."]}, "run_times": {"this_property": ["r²SCAN DFPT Γ-point phonons, permittivity and Born charges with their ground state (4 atoms, 256 k-points, further k-points of its own for the field's response): 20 s on 4 vCPUs (AMD EPYC).", "r²SCAN DFPT Raman tensors and χ⁽²⁾ with their ground state (4 atoms, 245 k-points, 847-point k-mesh for the density and further k-points of its own for the field's response): 26 s on 16 vCPUs (AMD EPYC).", "Together these used 8.3 vCPU-minutes."]}}